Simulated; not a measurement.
{"formula": "TaWMn4", "space_group": "F-43m", "property": "plasma frequency and Fermi velocity", "method": {"name": "r²SCAN", "program": "The DFT code and BoltzTraP2 26.3.1", "known_error": "In our tests on 28 metals, its plasma frequencies missed the measured ones by 13% in the median and were mostly too high, most of all in the magnets Fe and FeSn, at 1.7 and 2.6 times the measured."}, "notes": ["BoltzTraP2 interpolated the bands from 396 irreducible k-points. The sums over the Fermi surface are at 300 K, without spin–orbit coupling. The plasma frequency is Drude's, unscreened. All electrons are taken to have one mean free path λ, which isn't calculated. Correlations that make electrons heavier are left out.", "These are the figures of the magnetic order that is given, and can change much with that order.", "The remaining notes are on the crystal's structure and ground state.", "r²SCAN can give a metal moments that are too large, or that the real one lacks, and can choose the wrong order."], "caution": "The crystal's structure or ground state is in some doubt; see the notes after the results.", "values": {"plasma_frequency_eV": 1.88, "rms_fermi_velocity_1e5_m_per_s": 1.41, "resistivity_times_mean_free_path_1e-16_ohm_m2": 22.0}, "structure": {"cell": {"a": 6.825}, "sites": [["Ta", "4a", 0, 0, 0], ["W", "4c", 0.25, 0.25, 0.25], ["Mn", "16e", 0.6254, 0.6254, 0.6254]], "relaxed_in": "r²SCAN", "starting_structure": "a calculated one from the Alexandria database"}, "ground_state": {"method": "r²SCAN", "program": "dft", "energy_above_hull_meV_per_atom": 103, "magnetic_order": "antiferromagnetic"}, "notes_on_the_results": {"notes": ["On their own k-mesh, these sums have 0.90 states per eV and atom at the Fermi level.", "The remaining notes are on the crystal's structure and ground state.", "Another structure of this formula, one built by analogy with a form of TaWFe₄, in space group P-3m1, lies 45 meV per atom below the crystal.", "In its magnetic order, a distortion strains the crystal by up to 1.4% and shifts atoms by up to 0.06 Å, which is averaged out in the structure that is given."]}, "run_times": {"this_property": ["r²SCAN single point with band energies, 5 runs (12 atoms, 500 k-points, spin-polarised): from 23 s (bands at 58 k-points) to 79 s (bands at 396 k-points) on 16 vCPUs, summing to 3.8 min.", "BoltzTraP2, band interpolation and Boltzmann transport, 3 runs (12 atoms, 14 bands): from 6 s (58 irreducible k-points) to 7 s (396 irreducible k-points) on 4 vCPUs (AMD EPYC), summing to 19 s.", "Together these used 62 vCPU-minutes."]}}